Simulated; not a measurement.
{"formula": "YSc5Zn4", "space_group": "P4/mmm", "property": "relaxed structure and formation energy", "method": {"name": "r²SCAN", "program": "dft", "known_error": "On alloys and other crystals with few anions or none in our tests, it missed measured formation enthalpies by 0.05 eV per atom and volumes by 1.5% on average. Its competing phases and elements may have used any of our builds. Put on one zero, their energies agreed within 0.13 meV per atom in nine of ten, but about one magnetic run in fifty ended in another state."}, "notes": ["A learned potential took the relaxation's first steps, and DFT finished it. No distortion of lower symmetry was looked for, except any that an order of spins or orbitals brings, so the crystal may be unstable against one.", "The hull is built from a list of measured and predicted phases of these elements, in the same method. Most of those were relaxed by a learned potential and then loosely by DFT, which in a few left the potential's cell as it was.", "In our tests the cohesive energies of 22 transition metals missed by 0.4 eV per atom on average, and a compound carries its elements' errors in proportion.", "The states at the Fermi level are averaged over about 0.1 eV.", "A label such as Sc1 counts that element's sites, in the structure's order.", "The formation energy is relative to hcp Y (ferromagnetic in r²SCAN, unlike the real metal; the moments lower that metal by about 40 meV per Y atom), hcp Sc (ferromagnetic in r²SCAN, unlike the real metal; the moments lower that metal by about 40 meV per Sc atom) and hcp Zn.", "Our list of phases has no other structure of this formula, so none was compared."], "values": {"formation_energy_eV_per_atom": -0.302, "energy_above_hull_meV_per_atom": 35, "cohesive_energy_eV_per_atom": 3.32, "band_gap_eV": 0.0, "states_at_fermi_level_per_eV_per_atom": 0.9, "unenhanced_sommerfeld_coefficient_mJ_per_K2_per_mol_of_atoms": 2.13, "density_g_per_cm3": 4.63, "volume_Å3_per_atom": 20.62, "magnetic_order": "none", "dimensions_of_bonding": 3, "is_polar": false, "nearest_neighbours_Å": {"Sc–Zn": 2.87, "Y–Y": 3.33}, "neighbours": {"Y": "4 Y at 3.33 Å and 8 Sc at 3.52 Å [cuboctahedron]", "Sc1": "8 Zn at 2.90 Å and 6 Sc at 3.33 Å", "Sc2": "4 Zn at 2.89 Å, 5 Sc at 3.33 Å and 4 Y at 3.52 Å", "Sc3": "8 Zn (4 at 2.87 and 4 at 2.88 Å) and 6 Sc at 3.33 Å", "Zn1": "8 Sc (4 at 2.88 and 4 at 2.89 Å) and 5 Zn (1 at 3.29 and 4 at 3.33 Å)", "Zn2": "8 Sc (4 at 2.87 and 4 at 2.90 Å) and 6 Zn (1 at 3.29, 4 at 3.33 and 1 at 3.38 Å)"}, "lowest_mixture_of_other_formulas": [{"formula": "Sc2Zn", "space_group": "Pnma", "share_of_atoms": 0.45, "formation_energy_eV_per_atom": -0.295, "structure_is_from": "OQMD"}, {"formula": "ScZn", "space_group": "Pm-3m", "share_of_atoms": 0.4, "formation_energy_eV_per_atom": -0.407, "structure_is_from": "the Materials Project"}, {"formula": "Y2Zn", "space_group": "Pnma", "share_of_atoms": 0.15, "formation_energy_eV_per_atom": -0.273, "structure_is_from": "OQMD"}], "energy_above_that_mixture_meV_per_atom": 35}, "structure": {"cell": {"a": 3.334, "c": 18.553}, "sites": [["Y", "1a", 0, 0, 0], ["Sc", "1d", 0.5, 0.5, 0.5], ["Sc", "2h", 0.5, 0.5, 0.141], ["Sc", "2h", 0.5, 0.5, 0.3207], ["Zn", "2g", 0, 0, 0.2314], ["Zn", "2g", 0, 0, 0.4089]], "relaxed_in": "r²SCAN", "before_relaxation": {"source": "a calculated one from the Alexandria database", "space_group": "P4/mmm", "cell": {"a": 3.359, "c": 18.404}, "sites": [["Y", "1a", 0, 0, 0], ["Sc", "1d", 0.5, 0.5, 0.5], ["Sc", "2h", 0.5, 0.5, 0.1373], ["Sc", "2h", 0.5, 0.5, 0.3182], ["Zn", "2g", 0, 0, 0.2275], ["Zn", "2g", 0, 0, 0.408]]}}, "notes_on_the_results": {"notes": ["No lower state came from starting with parallel or opposed spins."]}, "run_times": {"relaxation_and_ground_state": ["The learned potential PET-MAD, first guess at the structure, which DFT may not use (10 atoms): 16 s on 4 vCPUs (AMD EPYC).", "r²SCAN single point, 13 runs (10 atoms): from 13 s (288 k-points, light settings) to 36 s (288 k-points, spin-polarised, light settings) on 4 vCPUs (AMD EPYC), summing to 5.2 min.", "r²SCAN single point, 5 runs (20 atoms, 144 k-points, spin-polarised, light settings): 12 to 17 s each on 16 vCPUs (AMD EPYC), summing to 77 s.", "r²SCAN relaxation (10 atoms, 196 k-points, 5 steps): 11 s on 16 vCPUs (AMD EPYC).", "r²SCAN single point with band energies (10 atoms, 288 k-points, bands at 126 k-points): 12 s on 16 vCPUs (AMD EPYC).", "Together these used 49 vCPU-minutes."]}}